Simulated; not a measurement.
{"subject": "A step of wet etching: the Si–N bond of Si(NH₂)(OH)₂–NHSiH₃, attacked in water by HF with H₃O⁺, with 3 further water molecules", "context": "The cluster is a free molecule that stands for one site of silicon nitride, with no lattice to hold it. The etchant is met in acidified HF. Clusters and etchants are crossed systematically, so this needn't be a workable etch, and one step's rate isn't a film's etch rate.", "cluster_smiles": "N[Si:1](O)(O)[NH:2][SiH3]", "etchant_smiles": "[FH:3].[OH3+]", "numbered_atoms": "1 is the centre, 2 leaves it, and 3 or an atom like it attacks. Protons on N, O, S and halogens are free to move, so the names are of the starting forms.", "total_charge": 1, "method": {"search": "A learned potential (OrbMol-v2), with a correction for the solvent that we fitted to DFT, searched at random for the complexes, intermediates and saddles, with protons passing directly or by way of the other molecules. It kept only paths on which the named etchant breaks the named bond, though a water may bind the centre too, and which leave the cluster's other bonds whole. So an attack by another of the molecules, on another bond or on a capping group may be faster. Most of that search ran on a quicker network that we taught to copy the potential, which then refined the lowest. All structures are closed shells, so no path by way of radicals, or of the solid's own electrons and holes, was searched.", "structures_and_vibrations": "B3LYP-D4 in PySCF, in a C-PCM continuum of water with SMD's radii (but at least 2 Å for metals), then converged the lowest candidates, followed each saddle downhill to both its ends by relaxations in short steps, and gave the vibrations, by differences of its forces. Its basis is def2-SVP on H to F, and def2-TZVP on heavier atoms without the main groups' f functions, with diffuse functions on N, chalcogens and halogens. Every structure, vibration and energy here is from DFT or beyond. ", "energies": "Final energies are single points by PySCF, in the def2-TZVPD basis with density fitting, in SMD's continuum of water at 25 °C, with SMD18's radii for Br and I and at least 2 Å for each metal. Elements past Kr have def2's scalar-relativistic core potentials, and there is no other relativity, no spin–orbit coupling and no counterpoise correction. The second continuum is C-PCM, with 1.2 times the van der Waals radii (1.32 Å for H, and at least 2.4 Å for metals) and no surface tensions. The values in a vacuum are on the same structures. There most ions with two or more negative charges don't bind their last electrons, which only the basis holds in. CCSD(T) is a composite estimate of its basis limit in a vacuum, with ωB97M-V's solvation energy added: Hartree–Fock in quadruple zeta, MP2's correlation extrapolated from triple and quadruple zeta (both by PySCF), and Psi4's DLPNO-CCSD(T) less its local MP2 in triple zeta, with its normal cut-offs, but for a tight one on pairs and looser ones on triples. The bases are jun-cc-pV(n+d)Z for H, B to F and Al to Cl, cc-pwCVnZ for the d block, and aug-cc-pwCVnZ less its highest diffuse shell for the heavier p block, with core potentials from Cu on. The d block's outer cores and the heavier p block's d shells are correlated, and other cores are frozen. On 14 small reactions of ours, the local approximation was 0.014 eV (0.6% of their mean size) from canonical CCSD(T) on average, and at most 0.04 eV (3%), and bound every complex a little too weakly.", "charges_and_bond_orders": "Charges, Wiberg's bond orders (both in intrinsic atomic orbitals) and frontier levels are ωB97M-V's in SMD. Atoms are numbered by their lines in that point's own structure, and angles are in degrees.", "free_energies": "A free energy adds to each method's energy the zero-point and thermal terms of a rigid rotor and harmonic oscillator, with Grimme's free-rotor entropy for soft modes, at 1 mol/L. Each state is the lowest arrangement that was found for it, with no symmetry number or entropy of conformers, so values are for one bond. Changes of conformer and of hydrogen bonds, the moves of protons away from an intermediate's centre or within the reactants' and products' complexes, and a metal's uptake of water are all taken to be fast.", "barriers_and_rates": "The barrier is the largest rise in free energy along the path, from the separate reactants, their complex, or any intermediate that is reached before that rise's top. B3LYP-D4, with estimated thermal terms, judges which minima off the path are so reached. But where such a minimum seemed deep enough to raise the barrier, and its way in lay within about 30 kJ/mol of that top, ωB97M-V at 25 °C settles it for all methods. Every method's barrier is along the path that is lowest by ωB97M-V, which needn't be its own lowest. Rates are Eyring's, with no tunnelling or recrossing. The continuum is that of pure water at 25 °C at every temperature, which is a rough stand-in for a hot or concentrated bath, and its own entropy is counted in the energy. Bringing molecules together costs a gas's entropy here, so a barrier from the separate reactants probably grows too fast with temperature, by roughly 15 kJ/mol in 100 K, and these rates give no reliable activation energy."}, "known_errors": "These calculations missed their check against measurements, in every method. On 31 measured rates of molecules in water, ωB97M-V's barriers are 13 kJ/mol (17%) off on average, which is over a hundredfold in rate. It orders 49 of 53 clearly different pairs of molecules' rates rightly, but its differences are about as far off as the measured ones are large. Against 19 etch rates of Si, Ge and their compounds, each taken as one site's barrier, it's 27 kJ/mol (30%) off, and orders only 16 of 21 clear pairs rightly, so it doesn't predict selectivities. Its 22 activation energies are 30 kJ/mol (51%) too low on average. No molecule tested an oxidation, fluoride's attack on Si, or any bond of Si or Ge but Si–O, and nothing tested HfO₂, ZrO₂, a low-k film or any III–V compound but AlN. For Si–N bonds, ωB97M-V's barriers are 38 kJ/mol (40%) too low on average against six etch rates of silicon nitride, and they wrongly make it faster than silica in dilute HF. In our own tests, three new searches in place of the one, with an earlier and less thorough way of following them up, moved 102 barriers by 4 kJ/mol (6%) on average, 13 of them by over 10, and by at most 26. Converging and vibrating the structures again in a triple-zeta basis on every atom moved 21 smaller cases' barriers by 1.2 kJ/mol (1.4%) on average, and by at most 4. The forces leave out the grid's response. Adding it, on a finer grid, moved 34 structures' free energies by 0.3 kJ/mol on average (0.4% of a typical barrier), and by at most 3.", "separate_reactants": {"about": "The zero of every level is the cluster alone at 1 mol/L, and the etchant together with its waters at 1 mol/L, each in the continuum. That leaves out the coming together of HF and H₃O⁺ from a dilute bath, whose free energy is +21 kJ/mol by ωB97M-V at 1 mol/L, from three waters round each.", "cluster": {"centre": "Si2", "centre's_charge": 1.86, "centre's_neighbours": [{"atoms": "Si2–N5", "group": "NH(Si), which leaves", "length_ang": 1.712, "bond_order": 0.77, "charge": -1.21, "hydrogen_bonds_accepted": 0}, {"atoms": "Si2–N1", "group": "NH₂", "length_ang": 1.702, "bond_order": 0.82, "charge": -1.06, "hydrogen_bonds_accepted": 0, "angle_from_the_leaving_atom": 106}, {"atoms": "Si2–O3", "group": "OH", "length_ang": 1.654, "bond_order": 0.73, "charge": -0.92, "hydrogen_bonds_accepted": 0, "angle_from_the_leaving_atom": 109}, {"atoms": "Si2–O4", "group": "OH", "length_ang": 1.652, "bond_order": 0.73, "charge": -0.92, "hydrogen_bonds_accepted": 0, "angle_from_the_leaving_atom": 116}], "highest_filled_eV": -9.801, "lowest_empty_eV": 0.714}, "etchant_with_its_waters": {"molecules": "HF + H₃O⁺ + 3 H₂O", "highest_filled_eV": -12.274, "imaginary_modes_counted_as_real_per_cm": ["30i"]}}, "mechanism": "associative: the centre takes a new group, and the bond breaks afterwards", "lowest_path_found": [{"point": "the reactants' complex", "molecules": "Si₂H₉N₂O₂⁺ + F⁻ + H₃O⁺ + 3 H₂O", "free_energy_at_25_C_kJ_per_mol": {"ωB97M-V": -20.0, "PBE0-D3(BJ)": -23.6, "r²SCAN-D4": -24.2, "LC-ωPBE-D3(BJ)": -18.6, "ωB97M-V in C-PCM": -22.6}, "energy_without_thermal_terms_by_ωB97M-V_kJ_per_mol": -96.4, "centre": "Si2", "centre's_charge": 1.89, "centre's_neighbours": [{"atoms": "Si2–N5", "group": "NH(Si), which leaves", "length_ang": 1.688, "bond_order": 0.84, "charge": -1.2, "hydrogen_bonds_accepted": 0}, {"atoms": "Si2–N1", "group": "NH₃", "length_ang": 1.845, "bond_order": 0.52, "charge": -0.81, "hydrogen_bonds_accepted": 0, "angle_from_the_leaving_atom": 108}, {"atoms": "Si2–O3", "group": "OH", "length_ang": 1.62, "bond_order": 0.81, "charge": -0.92, "hydrogen_bonds_accepted": 0, "angle_from_the_leaving_atom": 112}, {"atoms": "Si2–O4", "group": "OH", "length_ang": 1.614, "bond_order": 0.82, "charge": -0.93, "hydrogen_bonds_accepted": 0, "angle_from_the_leaving_atom": 110}]}, {"point": "saddle 1", "what": "Between the two ends of its descents, Si2–F7 forms.", "unstable_mode_per_cm": "103i", "that_mode_mostly_changes": ["Si2–F7", "O10–H27"], "free_energy_at_25_C_kJ_per_mol": {"ωB97M-V": -10.2, "PBE0-D3(BJ)": -5.1, "r²SCAN-D4": -10.5, "LC-ωPBE-D3(BJ)": -6.2, "ωB97M-V in C-PCM": -17.8}, "energy_without_thermal_terms_by_ωB97M-V_kJ_per_mol": -80.5, "centre": "Si2", "centre's_charge": 1.87, "centre's_neighbours": [{"atoms": "Si2–N5", "group": "NH(Si), which leaves", "length_ang": 1.69, "bond_order": 0.84, "charge": -1.19, "hydrogen_bonds_accepted": 0}, {"atoms": "Si2–N1", "group": "NH₃", "length_ang": 1.856, "bond_order": 0.53, "charge": -0.78, "hydrogen_bonds_accepted": 0, "angle_from_the_leaving_atom": 102}, {"atoms": "Si2–O3", "group": "OH", "length_ang": 1.633, "bond_order": 0.78, "charge": -0.9, "hydrogen_bonds_accepted": 0, "angle_from_the_leaving_atom": 122}, {"atoms": "Si2–O4", "group": "OH", "length_ang": 1.624, "bond_order": 0.77, "charge": -0.89, "hydrogen_bonds_accepted": 1, "angle_from_the_leaving_atom": 114}, {"atoms": "Si2–F7", "group": "F", "length_ang": 2.558, "bond_order": 0.1, "charge": -0.6, "hydrogen_bonds_accepted": 1, "angle_from_the_leaving_atom": 80}], "other_changing_bonds": [{"atoms": "O10–H27", "length_ang": 1.197, "bond_order": 0.43}]}, {"point": "intermediate 1", "what": "an adduct", "molecules": "Si₂H₉N₂O₂F + H₃O⁺ + 3 H₂O", "free_energy_at_25_C_kJ_per_mol": {"ωB97M-V": -56.5, "PBE0-D3(BJ)": -52.6, "r²SCAN-D4": -58.2, "LC-ωPBE-D3(BJ)": -53.3, "ωB97M-V in C-PCM": -58.0}, "energy_without_thermal_terms_by_ωB97M-V_kJ_per_mol": -141.5, "centre": "Si2", "centre's_charge": 1.85, "centre's_neighbours": [{"atoms": "Si2–N5", "group": "NH(Si), which leaves", "length_ang": 1.717, "bond_order": 0.79, "charge": -1.18, "hydrogen_bonds_accepted": 0}, {"atoms": "Si2–N1", "group": "NH₃", "length_ang": 1.955, "bond_order": 0.44, "charge": -0.77, "hydrogen_bonds_accepted": 0, "angle_from_the_leaving_atom": 92}, {"atoms": "Si2–O3", "group": "OH", "length_ang": 1.693, "bond_order": 0.66, "charge": -0.87, "hydrogen_bonds_accepted": 1, "angle_from_the_leaving_atom": 122}, {"atoms": "Si2–O4", "group": "OH", "length_ang": 1.68, "bond_order": 0.69, "charge": -0.88, "hydrogen_bonds_accepted": 1, "angle_from_the_leaving_atom": 123}, {"atoms": "Si2–F7", "group": "F", "length_ang": 1.731, "bond_order": 0.47, "charge": -0.6, "hydrogen_bonds_accepted": 1, "angle_from_the_leaving_atom": 91}]}, {"point": "saddle 2", "what": "Between the two ends of its descents, H26 moves from O10 to N5.", "unstable_mode_per_cm": "964i", "that_mode_mostly_changes": ["N5–H26", "O10–H26"], "free_energy_at_25_C_kJ_per_mol": {"ωB97M-V": -49.0, "PBE0-D3(BJ)": -49.3, "r²SCAN-D4": -54.1, "LC-ωPBE-D3(BJ)": -50.0, "ωB97M-V in C-PCM": -49.8}, "energy_without_thermal_terms_by_ωB97M-V_kJ_per_mol": -126.2, "centre": "Si2", "centre's_charge": 1.88, "centre's_neighbours": [{"atoms": "Si2–N5", "group": "NH(Si), which leaves", "length_ang": 1.791, "bond_order": 0.63, "charge": -1.09, "hydrogen_bonds_accepted": 1}, {"atoms": "Si2–N1", "group": "NH₃", "length_ang": 1.961, "bond_order": 0.43, "charge": -0.76, "hydrogen_bonds_accepted": 0, "angle_from_the_leaving_atom": 89}, {"atoms": "Si2–O3", "group": "OH", "length_ang": 1.673, "bond_order": 0.7, "charge": -0.88, "hydrogen_bonds_accepted": 1, "angle_from_the_leaving_atom": 117}, {"atoms": "Si2–O4", "group": "OH", "length_ang": 1.659, "bond_order": 0.74, "charge": -0.91, "hydrogen_bonds_accepted": 0, "angle_from_the_leaving_atom": 119}, {"atoms": "Si2–F7", "group": "F", "length_ang": 1.704, "bond_order": 0.51, "charge": -0.62, "hydrogen_bonds_accepted": 0, "angle_from_the_leaving_atom": 92}], "other_changing_bonds": [{"atoms": "N5–H26", "length_ang": 1.333, "bond_order": 0.39}, {"atoms": "O10–H26", "length_ang": 1.197, "bond_order": 0.44}]}, {"point": "intermediate 2", "what": "an adduct", "molecules": "Si₂H₁₀N₂O₂F⁺ + 4 H₂O", "free_energy_at_25_C_kJ_per_mol": {"ωB97M-V": -78.8, "PBE0-D3(BJ)": -69.0, "r²SCAN-D4": -73.8, "LC-ωPBE-D3(BJ)": -74.5, "ωB97M-V in C-PCM": -86.2}, "energy_without_thermal_terms_by_ωB97M-V_kJ_per_mol": -162.1, "centre": "Si2", "centre's_charge": 1.89, "centre's_neighbours": [{"atoms": "Si2–N5", "group": "NH₂(Si), which leaves", "length_ang": 1.945, "bond_order": 0.47, "charge": -0.94, "hydrogen_bonds_accepted": 0}, {"atoms": "Si2–N1", "group": "NH₃", "length_ang": 1.946, "bond_order": 0.46, "charge": -0.76, "hydrogen_bonds_accepted": 0, "angle_from_the_leaving_atom": 174}, {"atoms": "Si2–O3", "group": "OH", "length_ang": 1.641, "bond_order": 0.75, "charge": -0.93, "hydrogen_bonds_accepted": 0, "angle_from_the_leaving_atom": 89}, {"atoms": "Si2–O4", "group": "OH", "length_ang": 1.642, "bond_order": 0.75, "charge": -0.91, "hydrogen_bonds_accepted": 1, "angle_from_the_leaving_atom": 95}, {"atoms": "Si2–F7", "group": "F", "length_ang": 1.637, "bond_order": 0.59, "charge": -0.6, "hydrogen_bonds_accepted": 0, "angle_from_the_leaving_atom": 88}]}, {"point": "held point 1", "what": "No clearly lower saddle was found for this part, in which Si2–N5 breaks. So B3LYP-D4 held that bond at a series of lengths, and relaxed each structure from its neighbour, starting from an arrangement that the learned potential had searched for. This is that scan's highest point.", "scan's_lengths_ang": [1.97, 2.11, 2.26, 2.43, 2.59, 2.76, 2.92, 3.08, 3.24, 3.4, 3.56], "scan's_B3LYP-D4_energies_above_a_minimum_with_the_bond_whole_kJ_per_mol": [3.1, 5.2, 12.3, 18.5, 21.4, 23.6, 25.3, 26.7, 28.0, 29.3, 30.3], "free_energy_at_25_C_kJ_per_mol": {"ωB97M-V": -52.2, "PBE0-D3(BJ)": -46.1, "r²SCAN-D4": -53.1, "LC-ωPBE-D3(BJ)": -43.9, "ωB97M-V in C-PCM": -66.0}, "energy_without_thermal_terms_by_ωB97M-V_kJ_per_mol": -118.4, "centre": "Si2", "centre's_charge": 1.99, "centre's_neighbours": [{"atoms": "Si2–N5", "group": "NH₂(Si), which leaves", "length_ang": 3.558, "bond_order": 0, "charge": -1.04, "hydrogen_bonds_accepted": 0}, {"atoms": "Si2–N1", "group": "NH₃", "length_ang": 1.818, "bond_order": 0.55, "charge": -0.81, "hydrogen_bonds_accepted": 0, "angle_from_the_leaving_atom": 174}, {"atoms": "Si2–O3", "group": "OH", "length_ang": 1.59, "bond_order": 0.86, "charge": -0.93, "hydrogen_bonds_accepted": 0, "angle_from_the_leaving_atom": 75}, {"atoms": "Si2–O4", "group": "OH", "length_ang": 1.591, "bond_order": 0.86, "charge": -0.93, "hydrogen_bonds_accepted": 0, "angle_from_the_leaving_atom": 71}, {"atoms": "Si2–F7", "group": "F", "length_ang": 1.601, "bond_order": 0.64, "charge": -0.57, "hydrogen_bonds_accepted": 0, "angle_from_the_leaving_atom": 84}]}, {"point": "the products' complex", "molecules": "SiH₆NO₃F + SiH₆N⁺ + 3 H₂O", "free_energy_at_25_C_kJ_per_mol": {"ωB97M-V": -116.1, "PBE0-D3(BJ)": -109.4, "r²SCAN-D4": -112.8, "LC-ωPBE-D3(BJ)": -111.1, "ωB97M-V in C-PCM": -131.1}, "energy_without_thermal_terms_by_ωB97M-V_kJ_per_mol": -199.3, "centre": "Si2", "centre's_charge": 1.92, "centre's_neighbours": [{"atoms": "Si2–N5", "group": "NH₃(Si), which leaves", "length_ang": 4.01, "bond_order": 0, "charge": -0.8, "hydrogen_bonds_accepted": 0}, {"atoms": "Si2–N1", "group": "NH₃", "length_ang": 1.938, "bond_order": 0.44, "charge": -0.77, "hydrogen_bonds_accepted": 0}, {"atoms": "Si2–O3", "group": "OH", "length_ang": 1.678, "bond_order": 0.68, "charge": -0.89, "hydrogen_bonds_accepted": 1}, {"atoms": "Si2–O4", "group": "OH", "length_ang": 1.678, "bond_order": 0.68, "charge": -0.89, "hydrogen_bonds_accepted": 1}, {"atoms": "Si2–F7", "group": "F", "length_ang": 1.708, "bond_order": 0.52, "charge": -0.64, "hydrogen_bonds_accepted": 0}, {"atoms": "Si2–O9", "group": "OH", "length_ang": 1.666, "bond_order": 0.72, "charge": -0.92, "hydrogen_bonds_accepted": 0}], "imaginary_modes_counted_as_real_per_cm": ["9i"]}], "other_minima": [{"point": "intermediate 3", "what": "an adduct", "molecules": "Si₂H₁₂N₂O₃F⁺ + 3 H₂O", "free_energy_at_25_C_kJ_per_mol": {"ωB97M-V": -72.7, "PBE0-D3(BJ)": -59.5, "r²SCAN-D4": -67.7, "LC-ωPBE-D3(BJ)": -70.4, "ωB97M-V in C-PCM": -82.1}, "energy_without_thermal_terms_by_ωB97M-V_kJ_per_mol": -161.6, "centre": "Si2", "centre's_charge": 1.84, "centre's_neighbours": [{"atoms": "Si2–N5", "group": "NH₂(Si), which leaves", "length_ang": 1.972, "bond_order": 0.43, "charge": -0.93, "hydrogen_bonds_accepted": 0}, {"atoms": "Si2–N1", "group": "NH₃", "length_ang": 1.951, "bond_order": 0.46, "charge": -0.76, "hydrogen_bonds_accepted": 0, "angle_from_the_leaving_atom": 87}, {"atoms": "Si2–O3", "group": "OH₂", "length_ang": 1.86, "bond_order": 0.44, "charge": -0.71, "hydrogen_bonds_accepted": 0, "angle_from_the_leaving_atom": 173}, {"atoms": "Si2–O4", "group": "OH", "length_ang": 1.703, "bond_order": 0.63, "charge": -0.95, "hydrogen_bonds_accepted": 0, "angle_from_the_leaving_atom": 92}, {"atoms": "Si2–F7", "group": "F", "length_ang": 1.695, "bond_order": 0.51, "charge": -0.64, "hydrogen_bonds_accepted": 0, "angle_from_the_leaving_atom": 88}, {"atoms": "Si2–O8", "group": "OH", "length_ang": 1.729, "bond_order": 0.59, "charge": -0.87, "hydrogen_bonds_accepted": 1, "angle_from_the_leaving_atom": 91}], "imaginary_modes_counted_as_real_per_cm": ["116i"]}], "ways_into_side_wells": [{"from": "intermediate 2", "to": "intermediate 3", "point": "saddle 3", "what": "Between the two ends of its descents, Si2–O9 forms.", "unstable_mode_per_cm": "60i", "that_mode_mostly_changes": ["Si2–O9"], "free_energy_at_25_C_kJ_per_mol": {"ωB97M-V": -49.9, "PBE0-D3(BJ)": -34.4, "r²SCAN-D4": -39.9, "LC-ωPBE-D3(BJ)": -41.9, "ωB97M-V in C-PCM": -61.4}, "energy_without_thermal_terms_by_ωB97M-V_kJ_per_mol": -125.1, "centre": "Si2", "centre's_charge": 1.88, "centre's_neighbours": [{"atoms": "Si2–N5", "group": "NH₂(Si), which leaves", "length_ang": 1.926, "bond_order": 0.48, "charge": -0.93, "hydrogen_bonds_accepted": 0}, {"atoms": "Si2–N1", "group": "NH₃", "length_ang": 1.919, "bond_order": 0.49, "charge": -0.76, "hydrogen_bonds_accepted": 0, "angle_from_the_leaving_atom": 161}, {"atoms": "Si2–O3", "group": "OH", "length_ang": 1.658, "bond_order": 0.73, "charge": -0.91, "hydrogen_bonds_accepted": 0, "angle_from_the_leaving_atom": 87}, {"atoms": "Si2–O4", "group": "OH", "length_ang": 1.657, "bond_order": 0.71, "charge": -0.92, "hydrogen_bonds_accepted": 0, "angle_from_the_leaving_atom": 99}, {"atoms": "Si2–F7", "group": "F", "length_ang": 1.666, "bond_order": 0.54, "charge": -0.59, "hydrogen_bonds_accepted": 1, "angle_from_the_leaving_atom": 86}, {"atoms": "Si2–O9", "group": "OH₂", "length_ang": 2.831, "bond_order": 0.08, "charge": -0.8, "hydrogen_bonds_accepted": 0, "angle_from_the_leaving_atom": 87}]}], "net_reaction": {"about": "That bond's reaction with the neutral reagent, between separate molecules in the continuum with no explicit water, each at 1 mol/L but for water, which is pure. Against eight measured equilibria, ωB97M-V's net reactions are 28 kJ/mol (109%) too favourable for the four in which HF replaces a borate's OH, and 6 (47%) off on average for the rest. Against the NBS tables (Wagman et al., J. Phys. Chem. Ref. Data 11, Suppl. 2, 1982), ωB97M-V in SMD hydrates a lone HF 14 kJ/mol (43%) too weakly, and a water 4 kJ/mol (16%) too strongly, which by itself makes the side with HF too high.", "smiles": "F + N[Si](O)(O)N[SiH3] >> N[SiH3] + N[Si](O)(O)F", "free_energy_at_25_C_kJ_per_mol": {"ωB97M-V": -77.0, "PBE0-D3(BJ)": -72.2, "r²SCAN-D4": -81.1, "LC-ωPBE-D3(BJ)": -72.1, "CCSD(T)": -75.2, "ωB97M-V in C-PCM": -79.0}, "energy_without_thermal_terms_by_ωB97M-V_kJ_per_mol": -68.4}, "other_saddles_or_held_points": {"about": "These are the structures' own B3LYP-D4 energies, with no thermal terms, above the reactants' complex. None is on the paths above.", "list": [{"between": ["intermediate 3", "an adduct"], "is_a_saddle": true, "energy_kJ_per_mol": -5.3, "changing_bonds_ang": ["O–H 1.27", "O–H 1.15"]}, {"between": ["the products' complex", "intermediate 3"], "is_a_saddle": true, "energy_kJ_per_mol": 15.3, "changing_bonds_ang": ["Si–N 2.85", "O–H 1.48", "O–H 1.04"]}, {"between": ["the products' complex", "an adduct"], "is_a_saddle": true, "energy_kJ_per_mol": 15.7, "changing_bonds_ang": ["Si–N 2.72"]}]}, "starts_in_the_search": 9448, "doubts": ["Some of these results are doubtful; see the notes after them."], "series": ["Si–NHSiH₃, with NH₂ or OH on the centre, in which what changes is the number of OH groups on the centre", "Si(NH₂)(OH)₂–NHSiH₃ with each etchant"], "structures_ang": {"the separate cluster": ["N 1.125 -1.254 0.279", "Si 0.935 0.319 -0.343", "O 1.594 0.679 -1.817", "O 1.819 1.352 0.594", "N -0.753 0.600 -0.397", "Si -1.995 -0.100 0.591", "H 2.022 -1.561 0.650", "H 0.606 -2.039 -0.111", "H 1.221 0.232 -2.591", "H 1.634 1.355 1.545", "H -1.071 1.319 -1.048", "H -1.664 -0.005 2.036", "H -2.218 -1.538 0.284", "H -3.253 0.641 0.328"], "the reactants' complex": ["N -0.181 -0.809 -1.100", "Si 1.169 -0.768 0.156", "O 2.326 0.136 -0.528", "O 0.484 -0.178 1.493", "N 1.686 -2.352 0.423", "Si 1.204 -3.502 1.641", "F -0.216 2.293 1.471", "O 1.484 2.703 -0.538", "O -0.570 1.884 -2.126", "O -2.716 -0.632 0.317", "O -2.078 1.921 0.003", "H -0.291 0.095 -1.604", "H -1.104 -1.001 -0.664", "H 2.153 1.112 -0.602", "H 0.205 0.783 1.548", "H 2.413 -2.684 -0.215", "H -0.204 -3.233 2.018", "H 2.043 -3.420 2.864", "H 1.333 -4.865 1.073", "H -1.280 2.113 0.703", "H -0.022 -1.529 -1.816", "H 0.931 2.733 0.282", "H 2.064 3.480 -0.518", "H -0.771 2.298 -2.979", "H 0.228 2.339 -1.760", "H -2.703 -0.928 1.242", "H -3.581 -0.904 -0.029", "H -1.625 1.944 -0.901", "H -2.381 0.971 0.146"], "saddle 1": ["N 2.965 -0.883 -1.156", "Si 1.661 -0.263 0.009", "O 2.520 0.995 0.596", "O 0.455 0.143 -1.001", "N 1.343 -1.644 0.928", "Si 0.095 -2.037 2.084", "F 0.177 0.761 1.824", "O -3.431 0.144 0.237", "O -0.382 2.666 -1.381", "O -1.645 1.941 0.929", "O -1.841 -1.357 -1.380", "H 2.622 -1.641 -1.761", "H 3.797 -1.248 -0.672", "H 2.068 1.470 1.314", "H 0.222 1.091 -1.180", "H 2.028 -2.396 0.819", "H 0.119 -3.520 2.184", "H -1.242 -1.619 1.616", "H 0.343 -1.500 3.443", "H -2.057 -1.335 -2.324", "H 3.301 -0.140 -1.784", "H -2.935 -0.429 -0.405", "H -4.173 0.515 -0.265", "H 0.260 3.393 -1.328", "H -1.294 2.317 0.084", "H -2.361 1.279 0.663", "H -0.729 1.329 1.399", "H -0.996 -0.858 -1.298", "H -0.889 2.825 -2.193"], "intermediate 1": ["N 1.922 -0.724 -1.416", "Si 0.664 -0.876 0.073", "O -0.555 -0.642 -1.079", "O 1.359 0.532 0.669", "N 1.240 -2.442 0.476", "Si 0.689 -3.469 1.760", "F -0.494 -0.934 1.358", "O 1.391 2.698 -1.050", "O -0.824 1.813 -1.993", "O -2.618 2.633 -0.415", "O -2.249 1.159 1.822", "H 1.827 0.166 -1.917", "H 1.789 -1.463 -2.115", "H -1.452 -0.809 -0.749", "H 1.013 0.826 1.525", "H 1.991 -2.841 -0.086", "H -0.742 -3.843 1.628", "H 0.878 -2.865 3.104", "H 1.502 -4.710 1.689", "H -1.672 0.382 1.676", "H 2.899 -0.777 -1.109", "H 1.332 3.550 -0.590", "H 1.486 2.016 -0.342", "H -0.722 0.839 -1.746", "H 0.045 2.259 -1.671", "H -1.589 2.169 -1.376", "H -3.516 2.477 -0.748", "H -2.534 2.077 0.408", "H -3.061 0.800 2.212"], "saddle 2": ["N -0.380 1.205 1.285", "Si 1.427 0.586 0.839", "O 1.299 -0.379 2.200", "O 1.876 2.182 0.902", "N 0.798 -0.081 -0.700", "Si 1.908 -0.682 -1.955", "F 3.005 0.033 0.507", "O -1.315 1.585 -1.960", "O -0.804 -2.172 2.358", "O -0.934 -1.870 -0.270", "O -2.987 -0.438 -1.096", "H -0.390 1.655 2.205", "H -0.742 1.896 0.620", "H 2.093 -0.899 2.400", "H 2.814 2.350 0.723", "H -0.074 -1.519 2.461", "H 2.547 -1.927 -1.484", "H 2.919 0.330 -2.331", "H 1.055 -0.976 -3.131", "H 0.126 0.576 -1.137", "H -1.066 0.443 1.326", "H -1.478 2.490 -1.649", "H -1.257 1.660 -2.926", "H -1.548 -1.806 2.861", "H -0.984 -2.039 0.719", "H -0.076 -1.054 -0.443", "H -1.781 -1.392 -0.533", "H -2.484 0.354 -1.403", "H -3.568 -0.114 -0.389"], "intermediate 2": ["N -1.705 -0.085 -2.118", "Si -0.724 0.643 -0.602", "O -1.947 0.347 0.450", "O 0.457 -0.459 -0.899", "N 0.238 1.541 0.830", "Si 0.307 0.653 2.411", "F -0.715 2.066 -1.411", "O -0.639 -3.051 -0.558", "O 2.831 -0.441 0.308", "O -3.111 -2.063 0.185", "O 3.005 2.282 0.069", "H -2.590 0.408 -2.280", "H -1.165 -0.014 -2.987", "H -2.504 -0.465 0.318", "H 1.342 -0.453 -0.438", "H 1.188 1.821 0.520", "H 1.564 1.058 3.076", "H 0.297 -0.794 2.139", "H -0.863 1.080 3.201", "H -0.241 2.437 0.989", "H -0.143 -2.210 -0.670", "H 3.502 2.827 0.700", "H -0.198 -3.506 0.175", "H 3.482 -0.976 -0.171", "H 3.115 0.495 0.194", "H -3.743 -2.216 -0.534", "H -2.281 -2.525 -0.093", "H -1.939 -1.076 -2.003", "H 3.181 2.676 -0.800"], "held point 1": ["N -0.170 -1.011 -2.793", "Si -0.220 0.330 -1.566", "O -1.620 0.191 -0.826", "O 1.164 0.206 -0.792", "N -0.131 2.745 1.045", "Si 0.885 3.940 0.341", "F -0.234 1.621 -2.513", "O 1.394 0.003 1.774", "O -1.984 -0.406 1.657", "O -0.026 -3.187 -0.968", "O -0.042 -2.311 1.679", "H -0.996 -1.039 -3.406", "H 0.656 -0.973 -3.406", "H -1.764 -0.026 0.157", "H 0.780 -3.705 -1.127", "H -0.988 3.025 1.520", "H 0.070 4.781 -0.572", "H 1.951 3.248 -0.425", "H 1.560 4.867 1.298", "H 0.288 1.937 1.507", "H 0.975 -0.886 1.881", "H 0.006 -3.070 2.279", "H 2.314 -0.099 2.060", "H -1.370 -1.172 1.779", "H -2.875 -0.758 1.805", "H 1.274 0.169 0.215", "H -0.752 -3.821 -1.086", "H -0.130 -1.922 -2.276", "H -0.015 -2.679 0.763"], "the products' complex": ["N 1.147 -1.882 -0.642", "Si 2.252 -0.301 -0.836", "O 2.287 -0.210 0.839", "O 0.971 0.397 -1.666", "N -1.616 0.715 -0.534", "Si -2.947 1.230 -1.654", "F 3.227 1.090 -1.009", "O 0.176 -0.186 2.582", "O 3.335 -1.276 -1.643", "O -0.919 2.210 1.758", "O -1.433 -1.665 0.950", "H 0.263 -1.745 -0.129", "H 0.895 -2.266 -1.557", "H 2.842 0.510 1.176", "H 1.164 1.281 -2.014", "H -1.781 -0.209 -0.073", "H -4.171 1.313 -0.835", "H -2.545 2.540 -2.200", "H -3.038 0.190 -2.697", "H 0.482 -0.392 3.478", "H 1.653 -2.624 -0.149", "H -0.692 0.614 -1.014", "H 0.974 -0.241 2.000", "H 4.134 -0.822 -1.949", "H -1.452 1.383 0.260", "H -1.655 2.488 2.324", "H -0.541 1.410 2.197", "H -2.054 -2.305 1.327", "H -0.960 -1.248 1.709"], "intermediate 3": ["N -0.582 -2.409 0.800", "Si -0.321 -0.660 -0.024", "O 1.372 -0.650 0.743", "O -1.022 0.004 1.379", "N -2.085 -0.913 -0.870", "Si -2.768 0.539 -1.709", "F 0.372 -1.487 -1.331", "O -0.124 0.876 -0.794", "O 0.569 3.075 0.622", "O 3.452 -0.922 -0.861", "O 1.828 1.376 2.324", "H 0.231 -2.660 1.370", "H -0.701 -3.163 0.117", "H 2.154 -0.742 0.119", "H -0.994 0.968 1.434", "H 1.571 0.114 1.379", "H -2.840 1.654 -0.751", "H -1.959 0.819 -2.907", "H -4.139 0.148 -2.119", "H 2.769 1.603 2.387", "H -1.393 -2.434 1.426", "H -0.241 3.495 0.949", "H -2.760 -1.224 -0.159", "H 0.264 2.322 0.052", "H 0.401 0.851 -1.607", "H 3.313 -0.487 -1.717", "H 4.252 -0.508 -0.500", "H -2.033 -1.692 -1.539", "H 1.413 2.103 1.790"], "saddle 3": ["N -1.080 1.821 1.191", "Si -0.901 0.295 0.041", "O -0.042 1.154 -1.087", "O -2.484 0.147 -0.425", "N -0.193 -1.296 -0.782", "Si 0.103 -1.243 -2.569", "F -0.942 -0.592 1.451", "O 0.294 -2.848 2.657", "O 1.637 0.598 1.259", "O -0.422 3.864 -0.892", "O 2.151 -2.074 0.807", "H -1.892 1.740 1.811", "H -1.160 2.710 0.680", "H -0.099 2.137 -1.086", "H -2.729 0.548 -1.271", "H 0.695 -1.568 -0.312", "H 0.161 -2.658 -3.003", "H 1.399 -0.588 -2.810", "H -1.032 -0.564 -3.220", "H -0.281 -2.137 2.319", "H -0.251 1.900 1.791", "H -0.832 -2.070 -0.556", "H -0.192 -3.668 2.479", "H 2.002 -0.308 1.149", "H -0.938 4.256 -1.614", "H 0.353 4.440 -0.794", "H 2.103 1.129 0.597", "H 1.619 -2.522 1.508", "H 2.953 -2.602 0.682"]}, "notes_on_the_results": {"doubts": ["For intermediate 3: a further imaginary mode of 116i cm⁻¹ remained, though it was pushed along that mode and relaxed again.", "The highest point of the climb is held point 1, and no saddle, so the barrier is only a rough one."]}, "run_times": ["search by a learned potential (OrbMol-v2) plus a model of solvation (29 atoms): 658 s on 32 vCPUs (AMD EPYC).", "convergence of saddles, with the descents to their ends, by B3LYP-D4 in C-PCM water, in PySCF, 7 runs (29 atoms): 475 to 1,213 s each on 8 vCPUs (AMD EPYC, Intel Xeon).", "relaxation of the lowest candidates by B3LYP-D4 in C-PCM water, in PySCF, 6 runs (29 atoms): 331 to 722 s each on 8 vCPUs (AMD EPYC, Intel Xeon).", "vibrations by B3LYP-D4 in C-PCM water, in PySCF, 11 runs (14 to 29 atoms): 113 to 1,349 s each on 16 vCPUs (AMD EPYC, Intel Xeon).", "def2-TZVPD single points in PySCF, in four functionals in SMD water, and in ωB97M-V also in C-PCM and a vacuum, 18 runs (2 to 29 atoms): 11 to 1,419 s each on 4 vCPUs (AMD EPYC, Intel Xeon).", "search by a learned potential (OrbMol-v2) plus a model of solvation, 4 runs (14 to 29 atoms): 58 to 1,116 s each on 16 vCPUs (AMD EPYC, Intel Xeon).", "relaxed scan of a bond by B3LYP-D4 in C-PCM water, in PySCF (29 atoms): 935 s on 8 vCPUs (AMD EPYC).", "relaxation of the lowest candidates by B3LYP-D4 in C-PCM water, in PySCF, 9 runs (2 to 15 atoms): 12 to 165 s each on 4 vCPUs (AMD EPYC, Intel Xeon).", "vibrations by B3LYP-D4 in C-PCM water, in PySCF, 4 runs (2 to 15 atoms): 7 to 311 s each on 4 vCPUs (AMD EPYC).", "search by a learned potential (OrbMol-v2) plus a model of solvation, 3 runs (2 to 9 atoms): 11 to 216 s each on 4 vCPUs (AMD EPYC)."]}